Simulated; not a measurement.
{"formula": "Y6Au5", "space_group": "Immm", "property": "orbital make-up of the electronic states", "method": {"name": "r²SCAN, with Löwdin's projections of the states", "program": "our DFT code", "known_error": "In our tests on 61 crystals, our DFT code and VASP agreed within 0.05 eV on a centre and 1 point on a share nine times in ten, but another choice of orbitals often changes a share by 10 to 60% of itself, and typically moves a centre by 0.1 eV, or by 0.3 for an early metal's d and 0.7 for a metal's p."}, "notes": ["Our DFT code projects the states on free atoms' orbitals, made orthogonal by Löwdin's method, and our own script averages over energy, so counts and shares are approximate.", "A shell's centre is the mean energy of the middle 80% of its filled states, over all its element's atoms, and its marks are the means around their 10% and 90% points. Its count includes its share of the bonds, so a formally empty shell has one too.", "Energies are from the Fermi level, and states are counted down to −12 eV, or −17 for Y 4d. A shell may have gaps between its marks, so its centre is a mean and needn't be a level. Weight in a distant band can pull a mark far out, and the centre too.", "Densities of states are of both spins, and are converged to about 5%, except beside narrow peaks and in dips. Those at the Fermi level are averaged over about 0.1 eV, so beside a steep edge they take in its tail.", "The rest of the states lies in shells that aren't named, such as most elements' outer s, or in no orbital, as between the atoms. Most metals' empty p shells aren't projected on, so their neighbours' counts and shares take in part of that weight.", "The d shell of Y is wide enough to take in part of the neighbours' states, so its weight in the filled states and at the Fermi level can be too high.", "These states are calculated without spin–orbit coupling, which would split Au 5d."], "structure": {"cell": {"a": 5.026, "b": 7.163, "c": 15.102}, "sites": [["Y", "4g", 0, 0.249, 0], ["Y", "8l", 0, 0.2503, 0.3349], ["Au", "2b", 0, 0.5, 0.5], ["Au", "4i", 0, 0, 0.1723], ["Au", "4j", 0.5, 0, 0.3395]], "relaxed_in": "r²SCAN", "starting_structure": "a calculated one from the Alexandria database"}, "values": {"filled_shells": {"Y 4d": {"electrons_per_atom": 2.1, "centre_eV": -2.37, "lower_mark_eV": -5.6, "upper_mark_eV": -0.3}, "Au 5d": {"electrons_per_atom": 9.6, "centre_eV": -5.14, "lower_mark_eV": -5.7, "upper_mark_eV": -4.4}}, "states_at_the_fermi_level_per_eV_per_atom": 0.66, "mean_states_per_eV_per_atom_in_ranges_from_the_fermi_level": {"−1.5 to 0 eV": 0.6, "−0.3 to 0 eV": 0.61, "0 to 0.3 eV": 0.63, "0 to 1.5 eV": 0.88}, "shares_at_the_fermi_level_percent": {"Y 4d": 66, "Au 5d": 6, "the rest": 28}, "states_at_the_fermi_level_per_eV_per_atom_of_its_element": {"Y 4d": 0.8, "Au 5d": 0.088}}, "ground_state": {"method": "r²SCAN", "program": "our DFT code", "energy_above_hull_meV_per_atom": 80, "magnetic_order": "none"}, "notes_on_the_results": {"notes": ["Within 1.5 eV of the Fermi level the density of states, per eV and atom and averaged over about 0.1 eV, is highest (1.55) at +0.90 eV. It stays above half of that from +0.33 to +1.08 eV. Within 1.5 eV of the Fermi level it is lowest (0.25) at +1.25 eV."]}, "run_times": {"this_property": ["Our DFT code, r²SCAN single point with density of states (11 atoms, 8×8×8 k-mesh, 14×14×14 k-mesh for the density of states): 1.8 min on 16 vCPUs (Intel Xeon)."]}}